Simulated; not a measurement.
{"material": "amorphous Zn₀.₇Zr₀.₃O₀.₇₉N₀.₃₄ on GaN", "family": "amorphous insulators on GaN and silicon carbide", "design": {"channel": "GaN", "host": "Zn", "guest": "Zr", "share": 0.3, "nitrogen": 0.3}, "what": "one periodic stack of amorphous Zn₀.₇Zr₀.₃O₀.₇₉N₀.₃₄ and GaN(0001), with two interfaces", "formula": "Ga120Zn44Zr19H18N144O55", "method": "Quenched from the melt with the learned potential PET-MAD, and partly relaxed in r²SCAN with the channel's inner planes held. The barriers use this stack's line-up, HSE06 edges for the channel, and dielectric-dependent PBE0 edges for the vibrating glass. The channel is two mirrored halves, whose backs are capped with hydrogen and face each other across a gap.", "check_against_measurements": {"summary": "Barriers for holes were compared with 18 photoemission values from three groups, mostly of simple oxides on GaN. A change of insulator within one group's values was 0.63 eV off, against 1.03 eV for predicting no change, but among the metal oxides alone it was hardly better than predicting no change. Barriers for electrons failed the same check (1.6 eV off, no better than no change), and oxynitrides, the interface's own dipole and the other properties are unchecked.", "properties": {"barrier for holes": {"bar": "missed, with an error in a change of 0.63 eV, where 0.5 was allowed and predicting no change gives 1.03", "least_change_taken_as_resolved": "0.65 eV"}}, "failed": {"barrier for electrons": "an error in a change of 1.63 eV, against a bar of 0.50 and 1.60 for predicting no change"}}, "known_limit": "Against 12 measured cases on GaN and SiC, ten of this method's conduction edges were within about 0.8 eV, as often high as low. MgO's was about 3 eV too low, and that of an oxide of Al and Ti 1.5 eV too high. So a change in the barrier for electrons between insulators was no better than predicting none.", "caveats": ["By our own rule, a cell is partly crystallised if its cations' strongest Bragg peak is over half a perfect crystal's. Glassy ones have 0.15 to 0.4 of it, and some lie between.", "The hybrid's gaps of these glasses can miss those of real films by about 2 eV either way. Silica's is 9.9 eV against a measured 8.9 (Afanas'ev and Stesmans, 2000), and MgO's barriers on GaN are 2.3 eV for holes and 0.1 for electrons, against a measured 1.2 and 2.8 (Supardan and colleagues, 2019)."], "against_photoemission": "This very pair wasn't compared. In the check's ZnO on GaN, the barrier for holes is 0.71 eV below one group's measured value. Nitrogen moves the valence edge, and this design may miss by another amount.", "quench_ps": 14.4, "partly_crystallised": false, "strongest_bragg_peak_of_the_cations": 0.34, "barriers_ev": {"electrons": -0.282, "holes": 0.26}, "r2scan_gap_at_one_k_point_ev": 1.932, "largest_force_left_ev_angstrom": 0.126, "structure_from_learned_potential": {"lattice_angstrom": [[9.567, 5.524, 0.0], [-9.567, 5.524, 0.0], [0.0, 0.0, 48.872]], "sites_fractional": [["Ga", 0.9986, 0.4942, 0.5745], ["Ga", 0.1657, 0.8336, 0.5761], ["Ga", 0.0014, 0.0006, 0.5733], ["Ga", 0.1633, 0.331, 0.5776], ["Ga", 0.3331, 0.6637, 0.5723], ["Ga", 0.3299, 0.1647, 0.5746], ["Ga", 0.5012, 0.4963, 0.5724], ["Ga", 0.6664, 0.8298, 0.5732], ["Ga", 0.4984, 0.9947, 0.5732], ["Ga", 0.6641, 0.3268, 0.5724], ["Ga", 0.8323, 0.6604, 0.5734], ["Ga", 0.833, 0.1616, 0.5732], ["N", 0.1643, 0.6645, 0.5618], ["N", 0.3322, 0.9976, 0.5614], ["N", 0.1657, 0.1683, 0.5611], ["N", 0.3314, 0.4951, 0.5616], ["N", 0.4998, 0.8297, 0.5603], ["N", 0.4978, 0.3287, 0.5601], ["N", 0.6675, 0.6638, 0.5606], ["N", 0.8328, 0.9955, 0.5606], ["N", 0.6653, 0.1599, 0.5602], ["N", 0.8337, 0.495, 0.5607], ["N", 0.9989, 0.8309, 0.5615], ["N", 0.9996, 0.33, 0.5616], ["Ga", 0.1659, 0.6668, 0.5213], ["Ga", 0.3328, 0.9997, 0.5213], ["Ga", 0.1669, 0.1678, 0.5213], ["Ga", 0.3322, 0.4983, 0.5212], ["Ga", 0.5002, 0.8332, 0.5205], ["Ga", 0.4993, 0.3322, 0.5205], ["Ga", 0.667, 0.6664, 0.5207], ["Ga", 0.8336, 0.9995, 0.5207], ["Ga", 0.6665, 0.1656, 0.5206], ["Ga", 0.8338, 0.4994, 0.5208], ["Ga", 0.0004, 0.8333, 0.5213], ["Ga", 0.0008, 0.3332, 0.5214], ["N", 0.0, 0.5, 0.5079], ["N", 0.1667, 0.8333, 0.5079], ["N", 0.0, 0.0, 0.5079], ["N", 0.1667, 0.3333, 0.5079], ["N", 0.3333, 0.6667, 0.5079], ["N", 0.3333, 0.1667, 0.5079], ["N", 0.5, 0.5, 0.5079], ["N", 0.6667, 0.8333, 0.5079], ["N", 0.5, 0.0, 0.5079], ["N", 0.6667, 0.3333, 0.5079], ["N", 0.8333, 0.6667, 0.5079], ["N", 0.8333, 0.1667, 0.5079], ["Ga", 0.0, 0.5, 0.4678], ["Ga", 0.1667, 0.8333, 0.4678], ["Ga", 0.0, 0.0, 0.4678], ["Ga", 0.1667, 0.3333, 0.4678], ["Ga", 0.3333, 0.6667, 0.4678], ["Ga", 0.3333, 0.1667, 0.4678], ["Ga", 0.5, 0.5, 0.4678], ["Ga", 0.6667, 0.8333, 0.4678], ["Ga", 0.5, 0.0, 0.4678], ["Ga", 0.6667, 0.3333, 0.4678], ["Ga", 0.8333, 0.6667, 0.4678], ["Ga", 0.8333, 0.1667, 0.4678], ["N", 0.1667, 0.6667, 0.4547], ["N", 0.3333, 1.0, 0.4547], ["N", 0.1667, 0.1667, 0.4547], ["N", 0.3333, 0.5, 0.4547], ["N", 0.5, 0.8333, 0.4547], ["N", 0.5, 0.3333, 0.4547], ["N", 0.6667, 0.6667, 0.4547], ["N", 0.8333, 1.0, 0.4547], ["N", 0.6667, 0.1667, 0.4547], ["N", 0.8333, 0.5, 0.4547], ["N", 0.0, 0.8333, 0.4547], ["N", 1.0, 0.3333, 0.4547], ["Ga", 0.1667, 0.6667, 0.4147], ["Ga", 0.3333, 1.0, 0.4147], ["Ga", 0.1667, 0.1667, 0.4147], ["Ga", 0.3333, 0.5, 0.4147], ["Ga", 0.5, 0.8333, 0.4147], ["Ga", 0.5, 0.3333, 0.4147], ["Ga", 0.6667, 0.6667, 0.4147], ["Ga", 0.8333, 1.0, 0.4147], ["Ga", 0.6667, 0.1667, 0.4147], ["Ga", 0.8333, 0.5, 0.4147], ["Ga", 0.0, 0.8333, 0.4147], ["Ga", 1.0, 0.3333, 0.4147], ["N", 0.0, 0.5, 0.4016], ["N", 0.1667, 0.8333, 0.4016], ["N", 0.0, 0.0, 0.4016], ["N", 0.1667, 0.3333, 0.4016], ["N", 0.3333, 0.6667, 0.4016], ["N", 0.3333, 0.1667, 0.4016], ["N", 0.5, 0.5, 0.4016], ["N", 0.6667, 0.8333, 0.4016], ["N", 0.5, 0.0, 0.4016], ["N", 0.6667, 0.3333, 0.4016], ["N", 0.8333, 0.6667, 0.4016], ["N", 0.8333, 0.1667, 0.4016], ["Ga", 0.0, 0.5, 0.3615], ["Ga", 0.1667, 0.8333, 0.3615], ["Ga", 0.0, 0.0, 0.3615], ["Ga", 0.1667, 0.3333, 0.3615], ["Ga", 0.3333, 0.6667, 0.3615], ["Ga", 0.3333, 0.1667, 0.3615], ["Ga", 0.5, 0.5, 0.3615], ["Ga", 0.6667, 0.8333, 0.3615], ["Ga", 0.5, 0.0, 0.3615], ["Ga", 0.6667, 0.3333, 0.3615], ["Ga", 0.8333, 0.6667, 0.3615], ["Ga", 0.8333, 0.1667, 0.3615], ["N", 0.1667, 0.6667, 0.3484], ["N", 0.3333, 1.0, 0.3484], ["N", 0.1667, 0.1667, 0.3484], ["N", 0.3333, 0.5, 0.3484], ["N", 0.5, 0.8333, 0.3484], ["N", 0.5, 0.3333, 0.3484], ["N", 0.6667, 0.6667, 0.3484], ["N", 0.8333, 1.0, 0.3484], ["N", 0.6667, 0.1667, 0.3484], ["N", 0.8333, 0.5, 0.3484], ["N", 0.0, 0.8333, 0.3484], ["N", 1.0, 0.3333, 0.3484], ["H", 0.3333, 1.0, 0.3276], ["H", 0.1667, 0.1667, 0.3276], ["H", 0.3333, 0.5, 0.3276], ["H", 0.5, 0.8333, 0.3276], ["H", 0.6667, 0.6667, 0.3276], ["H", 0.6667, 0.1667, 0.3276], ["H", 0.8333, 0.5, 0.3276], ["H", 0.0, 0.8333, 0.3276], ["H", 1.0, 0.3333, 0.3276], ["Ga", 0.0033, 0.4983, 0.0016], ["Ga", 0.1658, 0.832, 0.9999], ["Ga", 0.9974, 0.9957, 0.9985], ["Ga", 0.169, 0.3339, 0.0015], ["Ga", 0.3329, 0.668, 0.9995], ["Ga", 0.3325, 0.1672, 0.9992], ["Ga", 0.501, 0.4981, 0.0009], ["Ga", 0.663, 0.8318, 0.9982], ["Ga", 0.5002, 0.9989, 0.9987], ["Ga", 0.6709, 0.3335, 0.002], ["Ga", 0.8306, 0.6668, 0.0007], ["Ga", 0.8324, 0.164, 0.0018], ["N", 0.1677, 0.6676, 0.0134], ["N", 0.3335, 0.0005, 0.0125], ["N", 0.1647, 0.164, 0.013], ["N", 0.3355, 0.5011, 0.0132], ["N", 0.4999, 0.8338, 0.0128], ["N", 0.501, 0.332, 0.0133], ["N", 0.6644, 0.6668, 0.0131], ["N", 0.8309, 0.9949, 0.0131], ["N", 0.6652, 0.1644, 0.0133], ["N", 0.8358, 0.5021, 0.0135], ["N", 0.9987, 0.8315, 0.0131], ["N", 0.001, 0.3305, 0.0141], ["Ga", 0.1674, 0.6674, 0.0531], ["Ga", 0.3337, 0.0002, 0.0526], ["Ga", 0.1662, 0.1656, 0.0529], ["Ga", 0.3338, 0.5007, 0.0532], ["Ga", 0.5005, 0.8337, 0.0526], ["Ga", 0.4996, 0.3328, 0.0533], ["Ga", 0.6665, 0.6674, 0.053], ["Ga", 0.8331, 0.9985, 0.0528], ["Ga", 0.6659, 0.1656, 0.0533], ["Ga", 0.834, 0.5008, 0.0534], ["Ga", 0.0002, 0.8336, 0.0529], ["Ga", 0.0002, 0.3328, 0.0537], ["N", 0.0, 0.5, 0.0662], ["N", 0.1667, 0.8333, 0.0662], ["N", 0.0, 0.0, 0.0662], ["N", 0.1667, 0.3333, 0.0662], ["N", 0.3333, 0.6667, 0.0662], ["N", 0.3333, 0.1667, 0.0662], ["N", 0.5, 0.5, 0.0662], ["N", 0.6667, 0.8333, 0.0662], ["N", 0.5, 0.0, 0.0662], ["N", 0.6667, 0.3333, 0.0662], ["N", 0.8333, 0.6667, 0.0662], ["N", 0.8333, 0.1667, 0.0662], ["Ga", 0.0, 0.5, 0.1063], ["Ga", 0.1667, 0.8333, 0.1063], ["Ga", 0.0, 0.0, 0.1063], ["Ga", 0.1667, 0.3333, 0.1063], ["Ga", 0.3333, 0.6667, 0.1063], ["Ga", 0.3333, 0.1667, 0.1063], ["Ga", 0.5, 0.5, 0.1063], ["Ga", 0.6667, 0.8333, 0.1063], ["Ga", 0.5, 0.0, 0.1063], ["Ga", 0.6667, 0.3333, 0.1063], ["Ga", 0.8333, 0.6667, 0.1063], ["Ga", 0.8333, 0.1667, 0.1063], ["N", 0.1667, 0.6667, 0.1194], ["N", 0.3333, 1.0, 0.1194], ["N", 0.1667, 0.1667, 0.1194], ["N", 0.3333, 0.5, 0.1194], ["N", 0.5, 0.8333, 0.1194], ["N", 0.5, 0.3333, 0.1194], ["N", 0.6667, 0.6667, 0.1194], ["N", 0.8333, 1.0, 0.1194], ["N", 0.6667, 0.1667, 0.1194], ["N", 0.8333, 0.5, 0.1194], ["N", 0.0, 0.8333, 0.1194], ["N", 1.0, 0.3333, 0.1194], ["Ga", 0.1667, 0.6667, 0.1594], ["Ga", 0.3333, 1.0, 0.1594], ["Ga", 0.1667, 0.1667, 0.1594], ["Ga", 0.3333, 0.5, 0.1594], ["Ga", 0.5, 0.8333, 0.1594], ["Ga", 0.5, 0.3333, 0.1594], ["Ga", 0.6667, 0.6667, 0.1594], ["Ga", 0.8333, 1.0, 0.1594], ["Ga", 0.6667, 0.1667, 0.1594], ["Ga", 0.8333, 0.5, 0.1594], ["Ga", 0.0, 0.8333, 0.1594], ["Ga", 1.0, 0.3333, 0.1594], ["N", 0.0, 0.5, 0.1725], ["N", 0.1667, 0.8333, 0.1725], ["N", 0.0, 0.0, 0.1725], ["N", 0.1667, 0.3333, 0.1725], ["N", 0.3333, 0.6667, 0.1725], ["N", 0.3333, 0.1667, 0.1725], ["N", 0.5, 0.5, 0.1725], ["N", 0.6667, 0.8333, 0.1725], ["N", 0.5, 0.0, 0.1725], ["N", 0.6667, 0.3333, 0.1725], ["N", 0.8333, 0.6667, 0.1725], ["N", 0.8333, 0.1667, 0.1725], ["Ga", 0.0, 0.5, 0.2126], ["Ga", 0.1667, 0.8333, 0.2126], ["Ga", 0.0, 0.0, 0.2126], ["Ga", 0.1667, 0.3333, 0.2126], ["Ga", 0.3333, 0.6667, 0.2126], ["Ga", 0.3333, 0.1667, 0.2126], ["Ga", 0.5, 0.5, 0.2126], ["Ga", 0.6667, 0.8333, 0.2126], ["Ga", 0.5, 0.0, 0.2126], ["Ga", 0.6667, 0.3333, 0.2126], ["Ga", 0.8333, 0.6667, 0.2126], ["Ga", 0.8333, 0.1667, 0.2126], ["N", 0.1667, 0.6667, 0.2257], ["N", 0.3333, 1.0, 0.2257], ["N", 0.1667, 0.1667, 0.2257], ["N", 0.3333, 0.5, 0.2257], ["N", 0.5, 0.8333, 0.2257], ["N", 0.5, 0.3333, 0.2257], ["N", 0.6667, 0.6667, 0.2257], ["N", 0.8333, 1.0, 0.2257], ["N", 0.6667, 0.1667, 0.2257], ["N", 0.8333, 0.5, 0.2257], ["N", 0.0, 0.8333, 0.2257], ["N", 1.0, 0.3333, 0.2257], ["H", 0.3333, 1.0, 0.2465], ["H", 0.1667, 0.1667, 0.2465], ["H", 0.3333, 0.5, 0.2465], ["H", 0.5, 0.8333, 0.2465], ["H", 0.6667, 0.6667, 0.2465], ["H", 0.6667, 0.1667, 0.2465], ["H", 0.8333, 0.5, 0.2465], ["H", 0.0, 0.8333, 0.2465], ["H", 1.0, 0.3333, 0.2465], ["Zn", 0.8243, 0.9041, 0.8827], ["O", 0.9733, 0.1533, 0.6613], ["N", 0.7078, 0.5938, 0.8004], ["O", 0.0028, 0.208, 0.9198], ["O", 0.335, 0.6668, 0.611], ["Zn", 0.3324, 0.0065, 0.9486], ["N", 0.4624, 0.8115, 0.8411], ["O", 0.1998, 0.2235, 0.7744], ["N", 0.4741, 0.2813, 0.7115], ["O", 0.4998, 0.9801, 0.6122], ["Zr", 0.4662, 0.6838, 0.8767], ["Zn", 0.6367, 0.9788, 0.838], ["Zn", 0.481, 0.978, 0.6827], ["O", 0.1555, 0.4603, 0.7399], ["O", 0.3603, 0.773, 0.7491], ["N", 0.1628, 0.337, 0.6171], ["O", 0.3444, 0.3245, 0.6596], ["O", 0.1819, 0.3427, 0.9627], ["Zn", 0.2154, 0.8155, 0.7563], ["N", 0.3494, 0.7939, 0.669], ["Zn", 0.005, 0.3305, 0.9484], ["N", 0.8155, 0.1361, 0.8347], ["O", 0.5071, 0.4892, 0.9618], ["O", 0.9155, 0.073, 0.782], ["Zr", 0.6534, 0.3019, 0.6897], ["O", 0.8293, 0.6442, 0.6117], ["O", 0.9114, 0.2021, 0.7217], ["Zn", 0.5437, 0.2494, 0.8409], ["O", 0.8228, 0.8544, 0.825], ["O", 0.8101, 0.3152, 0.6595], ["Zn", 0.161, 0.9262, 0.707], ["Zr", 0.3655, 0.5888, 0.7498], ["O", 0.1614, 0.2078, 0.7234], ["Zr", 0.5024, 0.3247, 0.6328], ["Zn", 0.8918, 0.5904, 0.7212], ["N", 0.3362, 0.179, 0.9599], ["Zr", 0.3358, 0.3603, 0.8029], ["N", 0.6351, 0.1013, 0.7708], ["Zr", 0.0101, 0.8154, 0.9348], ["Zr", 0.3194, 0.2102, 0.742], ["N", 0.1771, 0.2192, 0.8288], ["Zn", 0.0443, 0.0984, 0.6938], ["O", 0.1058, 0.3954, 0.8724], ["N", 0.604, 0.7594, 0.7611], ["O", 0.6521, 0.4258, 0.8556], ["Zn", 0.5208, 0.1531, 0.7874], ["Zn", 0.7179, 0.7888, 0.7927], ["Zr", 0.9352, 0.2256, 0.8823], ["Zn", 0.3334, 0.0033, 0.6284], ["N", 0.1548, 0.0275, 0.6739], ["O", 0.1635, 0.8411, 0.9618], ["O", 0.4228, 0.561, 0.711], ["Zn", 0.1589, 0.162, 0.9498], ["O", 0.4889, 0.9894, 0.9606], ["Zn", 0.0231, 0.3529, 0.6429], ["O", 0.786, 0.2887, 0.8905], ["O", 0.4846, 0.6326, 0.653], ["Zn", 0.5561, 0.9076, 0.7621], ["N", 0.6599, 0.3127, 0.6108], ["Zr", 0.4965, 0.8102, 0.6372], ["Zn", 0.8795, 0.6393, 0.7828], ["N", 0.1641, 0.8363, 0.6158], ["Zn", 0.6215, 0.5454, 0.764], ["N", 0.0252, 0.7325, 0.6989], ["Zn", 0.9181, 0.8141, 0.6836], ["Zr", 0.5882, 0.072, 0.8971], ["N", 0.1894, 0.9024, 0.8414], ["Zn", 0.106, 0.5207, 0.7817], ["Zr", 0.6548, 0.6623, 0.9367], ["Zr", 0.9511, 0.0658, 0.8249], ["O", 0.822, 0.3945, 0.7179], ["Zr", 0.836, 0.0082, 0.941], ["O", 0.9479, 0.334, 0.7772], ["Zn", 0.0552, 0.8237, 0.8719], ["O", 0.6849, 0.3479, 0.9636], ["Zn", 0.9925, 0.8266, 0.6273], ["Zn", 0.674, 0.6636, 0.6318], ["Zr", 0.0366, 0.2346, 0.7563], ["O", 0.8365, 0.1587, 0.9642], ["N", 0.4356, 0.5273, 0.8453], ["Zn", 0.7902, 0.0641, 0.6907], ["Zr", 0.6868, 0.6119, 0.8418], ["O", 0.6582, 0.8217, 0.6113], ["Zn", 0.3887, 0.6501, 0.8188], ["O", 0.0008, 0.481, 0.9645], ["N", 0.9947, 0.9894, 0.9593], ["Zn", 0.7953, 0.1756, 0.7966], ["N", 0.4283, 0.2166, 0.8084], ["Zn", 0.2439, 0.3747, 0.8554], ["O", 0.4316, 0.4188, 0.7603], ["Zn", 0.342, 0.6171, 0.6829], ["Zr", 0.7985, 0.4869, 0.8899], ["Zn", 0.8362, 0.9872, 0.6332], ["O", 0.4955, 0.161, 0.9155], ["O", 0.0074, 0.0098, 0.6118], ["O", 0.4666, 0.8584, 0.9013], ["O", 0.8279, 0.8238, 0.9177], ["Zn", 0.1672, 0.6698, 0.6233], ["O", 0.1272, 0.9228, 0.9045], ["Zr", 0.6792, 0.1617, 0.6333], ["Zn", 0.3419, 0.4886, 0.6284], ["O", 0.9699, 0.0645, 0.8676], ["Zn", 0.3565, 0.8997, 0.8484], ["O", 0.6407, 0.4794, 0.9141], ["O", 0.3355, 0.665, 0.9621], ["O", 0.8237, 0.1431, 0.611], ["O", 0.8524, 0.9266, 0.7056], ["Zn", 0.3498, 0.1557, 0.6816], ["N", 0.2862, 0.5226, 0.791], ["O", 0.8393, 0.8179, 0.6501], ["O", 0.1246, 0.5002, 0.6753], ["N", 0.6576, 0.8274, 0.9584], ["O", 0.0018, 0.4937, 0.6142], ["O", 0.873, 0.6649, 0.8626], ["Zn", 0.3371, 0.5084, 0.9471], ["O", 0.7503, 0.0301, 0.9023], ["O", 0.7935, 0.6529, 0.7437], ["N", 0.3216, 0.1666, 0.6135], ["Zn", 0.2495, 0.0902, 0.8297], ["O", 0.5293, 0.0849, 0.8585], ["O", 0.8159, 0.6614, 0.9622], ["N", 0.9425, 0.6164, 0.9156], ["Zn", 0.8249, 0.4756, 0.6264], ["Zn", 0.1552, 0.7013, 0.68], ["O", 0.6396, 0.4514, 0.6655], ["O", 0.6387, 0.1075, 0.7046], ["O", 0.6617, 0.9813, 0.657], ["Zn", 0.1245, 0.7837, 0.8124], ["Zn", 0.4823, 0.826, 0.9436], ["O", 0.4623, 0.6028, 0.915], ["Zn", 0.746, 0.2071, 0.7393], ["Zr", 0.5245, 0.3158, 0.9414], ["O", 0.2556, 0.9966, 0.7419], ["Zn", 0.0179, 0.4018, 0.7078], ["Zr", 0.1609, 0.1668, 0.6377], ["O", 0.6603, 0.7426, 0.8713], ["N", 0.0694, 0.6807, 0.7809], ["Zn", 0.7508, 0.8107, 0.7348], ["Zn", 0.4716, 0.4411, 0.6916], ["O", 0.5142, 0.4944, 0.6108], ["Zn", 0.8626, 0.5105, 0.9487], ["N", 0.5009, 0.1477, 0.6587]]}, "structure_after_r2scan": {"lattice_angstrom": [[9.567, 5.524, 0.0], [-9.567, 5.524, 0.0], [0.0, 0.0, 48.872]], "sites_fractional": [["Ga", 0.9983, 0.4961, 0.5747], ["Ga", 0.1658, 0.8356, 0.5765], ["Ga", 0.0013, 0.0027, 0.5735], ["Ga", 0.1638, 0.334, 0.5776], ["Ga", 0.3335, 0.6665, 0.5727], ["Ga", 0.33, 0.1669, 0.5746], ["Ga", 0.5018, 0.4995, 0.5723], ["Ga", 0.6668, 0.832, 0.5735], ["Ga", 0.4993, 0.9974, 0.5735], ["Ga", 0.6646, 0.3292, 0.5724], ["Ga", 0.8321, 0.662, 0.5737], ["Ga", 0.8329, 0.1637, 0.5733], ["N", 0.1646, 0.6665, 0.5619], ["N", 0.3326, 0.9995, 0.5616], ["N", 0.1656, 0.1702, 0.5611], ["N", 0.332, 0.4982, 0.5615], ["N", 0.5003, 0.8321, 0.5605], ["N", 0.498, 0.3313, 0.5601], ["N", 0.6683, 0.6666, 0.5606], ["N", 0.8329, 0.9976, 0.5607], ["N", 0.6655, 0.1621, 0.5602], ["N", 0.8341, 0.4974, 0.5606], ["N", 0.9991, 0.8329, 0.5617], ["N", 0.9996, 0.332, 0.5615], ["Ga", 0.1659, 0.667, 0.5215], ["Ga", 0.3329, 0.9999, 0.5215], ["Ga", 0.1668, 0.168, 0.5214], ["Ga", 0.3322, 0.4987, 0.5213], ["Ga", 0.5003, 0.8335, 0.5207], ["Ga", 0.4993, 0.3325, 0.5206], ["Ga", 0.6673, 0.6669, 0.5207], ["Ga", 0.8335, 0.9997, 0.5208], ["Ga", 0.6665, 0.1658, 0.5206], ["Ga", 0.8339, 0.4998, 0.5209], ["Ga", 0.0003, 0.8335, 0.5215], ["Ga", 0.0008, 0.3334, 0.5214], ["N", 0.0, 0.5, 0.5079], ["N", 0.1667, 0.8333, 0.5079], ["N", 0.0, 0.0, 0.5079], ["N", 0.1667, 0.3333, 0.5079], ["N", 0.3333, 0.6667, 0.5079], ["N", 0.3333, 0.1667, 0.5079], ["N", 0.5, 0.5, 0.5079], ["N", 0.6667, 0.8333, 0.5079], ["N", 0.5, 0.0, 0.5079], ["N", 0.6667, 0.3333, 0.5079], ["N", 0.8333, 0.6667, 0.5079], ["N", 0.8333, 0.1667, 0.5079], ["Ga", 0.0, 0.5, 0.4678], ["Ga", 0.1667, 0.8333, 0.4678], ["Ga", 0.0, 0.0, 0.4678], ["Ga", 0.1667, 0.3333, 0.4678], ["Ga", 0.3333, 0.6667, 0.4678], ["Ga", 0.3333, 0.1667, 0.4678], ["Ga", 0.5, 0.5, 0.4678], ["Ga", 0.6667, 0.8333, 0.4678], ["Ga", 0.5, 0.0, 0.4678], ["Ga", 0.6667, 0.3333, 0.4678], ["Ga", 0.8333, 0.6667, 0.4678], ["Ga", 0.8333, 0.1667, 0.4678], ["N", 0.1667, 0.6667, 0.4547], ["N", 0.3333, 1.0, 0.4547], ["N", 0.1667, 0.1667, 0.4547], ["N", 0.3333, 0.5, 0.4547], ["N", 0.5, 0.8333, 0.4547], ["N", 0.5, 0.3333, 0.4547], ["N", 0.6667, 0.6667, 0.4547], ["N", 0.8333, 1.0, 0.4547], ["N", 0.6667, 0.1667, 0.4547], ["N", 0.8333, 0.5, 0.4547], ["N", 0.0, 0.8333, 0.4547], ["N", 1.0, 0.3333, 0.4547], ["Ga", 0.1667, 0.6667, 0.4147], ["Ga", 0.3333, 1.0, 0.4147], ["Ga", 0.1667, 0.1667, 0.4147], ["Ga", 0.3333, 0.5, 0.4147], ["Ga", 0.5, 0.8333, 0.4147], ["Ga", 0.5, 0.3333, 0.4147], ["Ga", 0.6667, 0.6667, 0.4147], ["Ga", 0.8333, 1.0, 0.4147], ["Ga", 0.6667, 0.1667, 0.4147], ["Ga", 0.8333, 0.5, 0.4147], ["Ga", 0.0, 0.8333, 0.4147], ["Ga", 1.0, 0.3333, 0.4147], ["N", 0.0, 0.5, 0.4016], ["N", 0.1667, 0.8333, 0.4016], ["N", 0.0, 0.0, 0.4016], ["N", 0.1667, 0.3333, 0.4016], ["N", 0.3333, 0.6667, 0.4016], ["N", 0.3333, 0.1667, 0.4016], ["N", 0.5, 0.5, 0.4016], ["N", 0.6667, 0.8333, 0.4016], ["N", 0.5, 0.0, 0.4016], ["N", 0.6667, 0.3333, 0.4016], ["N", 0.8333, 0.6667, 0.4016], ["N", 0.8333, 0.1667, 0.4016], ["Ga", 0.0, 0.5, 0.3615], ["Ga", 0.1667, 0.8333, 0.3615], ["Ga", 0.0, 0.0, 0.3615], ["Ga", 0.1667, 0.3333, 0.3615], ["Ga", 0.3333, 0.6667, 0.3615], ["Ga", 0.3333, 0.1667, 0.3615], ["Ga", 0.5, 0.5, 0.3615], ["Ga", 0.6667, 0.8333, 0.3615], ["Ga", 0.5, 0.0, 0.3615], ["Ga", 0.6667, 0.3333, 0.3615], ["Ga", 0.8333, 0.6667, 0.3615], ["Ga", 0.8333, 0.1667, 0.3615], ["N", 0.1667, 0.6667, 0.3484], ["N", 0.3333, 1.0, 0.3484], ["N", 0.1667, 0.1667, 0.3484], ["N", 0.3333, 0.5, 0.3484], ["N", 0.5, 0.8333, 0.3484], ["N", 0.5, 0.3333, 0.3484], ["N", 0.6667, 0.6667, 0.3484], ["N", 0.8333, 1.0, 0.3484], ["N", 0.6667, 0.1667, 0.3484], ["N", 0.8333, 0.5, 0.3484], ["N", 0.0, 0.8333, 0.3484], ["N", 1.0, 0.3333, 0.3484], ["H", 0.3333, 1.0, 0.3276], ["H", 0.1667, 0.1667, 0.3276], ["H", 0.3333, 0.5, 0.3276], ["H", 0.5, 0.8333, 0.3276], ["H", 0.6667, 0.6667, 0.3276], ["H", 0.6667, 0.1667, 0.3276], ["H", 0.8333, 0.5, 0.3276], ["H", 0.0, 0.8333, 0.3276], ["H", 1.0, 0.3333, 0.3276], ["Ga", 0.0037, 0.5001, 0.0015], ["Ga", 0.1668, 0.8344, 0.9995], ["Ga", 0.9985, 0.9983, 0.9983], ["Ga", 0.1705, 0.3367, 0.0014], ["Ga", 0.3344, 0.6704, 0.9994], ["Ga", 0.3326, 0.1695, 0.999], ["Ga", 0.502, 0.5005, 0.0006], ["Ga", 0.6637, 0.834, 0.998], ["Ga", 0.5003, 0.0003, 0.999], ["Ga", 0.6711, 0.3352, 0.0018], ["Ga", 0.8318, 0.6693, 0.0005], ["Ga", 0.8332, 0.1659, 0.0018], ["N", 0.1686, 0.6696, 0.0131], ["N", 0.3337, 0.0024, 0.0125], ["N", 0.1655, 0.1665, 0.0129], ["N", 0.3369, 0.5035, 0.0132], ["N", 0.5008, 0.8356, 0.013], ["N", 0.5018, 0.3342, 0.0132], ["N", 0.6656, 0.6687, 0.0129], ["N", 0.8319, 0.997, 0.013], ["N", 0.6662, 0.1665, 0.0133], ["N", 0.8364, 0.504, 0.0134], ["N", 0.0, 0.8336, 0.0129], ["N", 0.002, 0.3326, 0.0141], ["Ga", 0.1675, 0.6678, 0.053], ["Ga", 0.3336, 0.0004, 0.0525], ["Ga", 0.1662, 0.1659, 0.0528], ["Ga", 0.334, 0.501, 0.0531], ["Ga", 0.5006, 0.8338, 0.0527], ["Ga", 0.4995, 0.3331, 0.0531], ["Ga", 0.6665, 0.6676, 0.0529], ["Ga", 0.8331, 0.9986, 0.0527], ["Ga", 0.6659, 0.1658, 0.0532], ["Ga", 0.834, 0.5011, 0.0533], ["Ga", 0.0003, 0.8338, 0.0528], ["Ga", 0.0004, 0.333, 0.0536], ["N", 0.0, 0.5, 0.0662], ["N", 0.1667, 0.8333, 0.0662], ["N", 0.0, 0.0, 0.0662], ["N", 0.1667, 0.3333, 0.0662], ["N", 0.3333, 0.6667, 0.0662], ["N", 0.3333, 0.1667, 0.0662], ["N", 0.5, 0.5, 0.0662], ["N", 0.6667, 0.8333, 0.0662], ["N", 0.5, 0.0, 0.0662], ["N", 0.6667, 0.3333, 0.0662], ["N", 0.8333, 0.6667, 0.0662], ["N", 0.8333, 0.1667, 0.0662], ["Ga", 0.0, 0.5, 0.1063], ["Ga", 0.1667, 0.8333, 0.1063], ["Ga", 0.0, 0.0, 0.1063], ["Ga", 0.1667, 0.3333, 0.1063], ["Ga", 0.3333, 0.6667, 0.1063], ["Ga", 0.3333, 0.1667, 0.1063], ["Ga", 0.5, 0.5, 0.1063], ["Ga", 0.6667, 0.8333, 0.1063], ["Ga", 0.5, 0.0, 0.1063], ["Ga", 0.6667, 0.3333, 0.1063], ["Ga", 0.8333, 0.6667, 0.1063], ["Ga", 0.8333, 0.1667, 0.1063], ["N", 0.1667, 0.6667, 0.1194], ["N", 0.3333, 1.0, 0.1194], ["N", 0.1667, 0.1667, 0.1194], ["N", 0.3333, 0.5, 0.1194], ["N", 0.5, 0.8333, 0.1194], ["N", 0.5, 0.3333, 0.1194], ["N", 0.6667, 0.6667, 0.1194], ["N", 0.8333, 1.0, 0.1194], ["N", 0.6667, 0.1667, 0.1194], ["N", 0.8333, 0.5, 0.1194], ["N", 0.0, 0.8333, 0.1194], ["N", 1.0, 0.3333, 0.1194], ["Ga", 0.1667, 0.6667, 0.1594], ["Ga", 0.3333, 1.0, 0.1594], ["Ga", 0.1667, 0.1667, 0.1594], ["Ga", 0.3333, 0.5, 0.1594], ["Ga", 0.5, 0.8333, 0.1594], ["Ga", 0.5, 0.3333, 0.1594], ["Ga", 0.6667, 0.6667, 0.1594], ["Ga", 0.8333, 1.0, 0.1594], ["Ga", 0.6667, 0.1667, 0.1594], ["Ga", 0.8333, 0.5, 0.1594], ["Ga", 0.0, 0.8333, 0.1594], ["Ga", 1.0, 0.3333, 0.1594], ["N", 0.0, 0.5, 0.1725], ["N", 0.1667, 0.8333, 0.1725], ["N", 0.0, 0.0, 0.1725], ["N", 0.1667, 0.3333, 0.1725], ["N", 0.3333, 0.6667, 0.1725], ["N", 0.3333, 0.1667, 0.1725], ["N", 0.5, 0.5, 0.1725], ["N", 0.6667, 0.8333, 0.1725], ["N", 0.5, 0.0, 0.1725], ["N", 0.6667, 0.3333, 0.1725], ["N", 0.8333, 0.6667, 0.1725], ["N", 0.8333, 0.1667, 0.1725], ["Ga", 0.0, 0.5, 0.2126], ["Ga", 0.1667, 0.8333, 0.2126], ["Ga", 0.0, 0.0, 0.2126], ["Ga", 0.1667, 0.3333, 0.2126], ["Ga", 0.3333, 0.6667, 0.2126], ["Ga", 0.3333, 0.1667, 0.2126], ["Ga", 0.5, 0.5, 0.2126], ["Ga", 0.6667, 0.8333, 0.2126], ["Ga", 0.5, 0.0, 0.2126], ["Ga", 0.6667, 0.3333, 0.2126], ["Ga", 0.8333, 0.6667, 0.2126], ["Ga", 0.8333, 0.1667, 0.2126], ["N", 0.1667, 0.6667, 0.2257], ["N", 0.3333, 1.0, 0.2257], ["N", 0.1667, 0.1667, 0.2257], ["N", 0.3333, 0.5, 0.2257], ["N", 0.5, 0.8333, 0.2257], ["N", 0.5, 0.3333, 0.2257], ["N", 0.6667, 0.6667, 0.2257], ["N", 0.8333, 1.0, 0.2257], ["N", 0.6667, 0.1667, 0.2257], ["N", 0.8333, 0.5, 0.2257], ["N", 0.0, 0.8333, 0.2257], ["N", 1.0, 0.3333, 0.2257], ["H", 0.3333, 1.0, 0.2465], ["H", 0.1667, 0.1667, 0.2465], ["H", 0.3333, 0.5, 0.2465], ["H", 0.5, 0.8333, 0.2465], ["H", 0.6667, 0.6667, 0.2465], ["H", 0.6667, 0.1667, 0.2465], ["H", 0.8333, 0.5, 0.2465], ["H", 0.0, 0.8333, 0.2465], ["H", 1.0, 0.3333, 0.2465], ["Zn", 0.8281, 0.9169, 0.8821], ["O", 0.9726, 0.165, 0.6609], ["N", 0.7159, 0.6126, 0.7993], ["O", 0.0099, 0.2141, 0.9197], ["O", 0.337, 0.6742, 0.6112], ["Zn", 0.3367, 0.0124, 0.9482], ["N", 0.4671, 0.8307, 0.841], ["O", 0.208, 0.2484, 0.7737], ["N", 0.4823, 0.3042, 0.7109], ["O", 0.5018, 0.9866, 0.6123], ["Zr", 0.4715, 0.697, 0.8759], ["Zn", 0.6407, 0.9994, 0.8372], ["Zn", 0.4867, 0.9929, 0.6829], ["O", 0.1615, 0.4832, 0.7392], ["O", 0.3682, 0.7963, 0.7472], ["N", 0.1649, 0.3434, 0.6169], ["O", 0.3492, 0.3355, 0.6588], ["O", 0.1845, 0.3492, 0.9627], ["Zn", 0.2234, 0.8384, 0.7545], ["N", 0.3567, 0.8091, 0.6689], ["Zn", 0.007, 0.334, 0.9483], ["N", 0.8223, 0.1548, 0.835], ["O", 0.5093, 0.4955, 0.9615], ["O", 0.9227, 0.0934, 0.7817], ["Zr", 0.6593, 0.32, 0.6895], ["O", 0.8288, 0.6475, 0.6119], ["O", 0.9173, 0.2214, 0.7214], ["Zn", 0.5473, 0.266, 0.8399], ["O", 0.8343, 0.8715, 0.8244], ["O", 0.8139, 0.3312, 0.6585], ["Zn", 0.1678, 0.9489, 0.7071], ["Zr", 0.3734, 0.6124, 0.7489], ["O", 0.166, 0.2277, 0.7229], ["Zr", 0.5033, 0.3304, 0.632], ["Zn", 0.8997, 0.6101, 0.7211], ["N", 0.3367, 0.1837, 0.9597], ["Zr", 0.3454, 0.3887, 0.803], ["N", 0.6447, 0.1241, 0.7705], ["Zr", 0.013, 0.8238, 0.9343], ["Zr", 0.326, 0.2347, 0.7417], ["N", 0.1808, 0.2419, 0.8274], ["Zn", 0.0492, 0.1193, 0.6937], ["O", 0.1095, 0.408, 0.8736], ["N", 0.6109, 0.7811, 0.7609], ["O", 0.6558, 0.4416, 0.8549], ["Zn", 0.5308, 0.1797, 0.7861], ["Zn", 0.728, 0.8091, 0.7919], ["Zr", 0.9398, 0.2359, 0.8825], ["Zn", 0.334, 0.0081, 0.6289], ["N", 0.1591, 0.0459, 0.6736], ["O", 0.164, 0.8463, 0.9614], ["O", 0.429, 0.5791, 0.7105], ["Zn", 0.1593, 0.1678, 0.9486], ["O", 0.4888, 0.9913, 0.9613], ["Zn", 0.0254, 0.3609, 0.6422], ["O", 0.7888, 0.298, 0.8906], ["O", 0.4866, 0.64, 0.6534], ["Zn", 0.5632, 0.9298, 0.7608], ["N", 0.6606, 0.3176, 0.6105], ["Zr", 0.4997, 0.8182, 0.6372], ["Zn", 0.8867, 0.6604, 0.7813], ["N", 0.1645, 0.8396, 0.6163], ["Zn", 0.6273, 0.5663, 0.7632], ["N", 0.0355, 0.7534, 0.6991], ["Zn", 0.9261, 0.8327, 0.6836], ["Zr", 0.5917, 0.082, 0.8958], ["N", 0.1929, 0.9263, 0.8393], ["Zn", 0.1129, 0.5435, 0.7797], ["Zr", 0.6585, 0.6672, 0.9361], ["Zr", 0.957, 0.0833, 0.8245], ["O", 0.8284, 0.4139, 0.7169], ["Zr", 0.8357, 0.0119, 0.9408], ["O", 0.9563, 0.3551, 0.7771], ["Zn", 0.0589, 0.8447, 0.8698], ["O", 0.683, 0.3514, 0.9635], ["Zn", 0.9913, 0.8296, 0.6272], ["Zn", 0.6753, 0.6665, 0.6328], ["Zr", 0.0433, 0.2553, 0.7562], ["O", 0.8381, 0.1619, 0.9642], ["N", 0.4373, 0.5417, 0.8434], ["Zn", 0.7959, 0.081, 0.6905], ["Zr", 0.6978, 0.6294, 0.8409], ["O", 0.6601, 0.8268, 0.6116], ["Zn", 0.3964, 0.6725, 0.8178], ["O", 0.9989, 0.4824, 0.9644], ["N", 0.9948, 0.9935, 0.9592], ["Zn", 0.8039, 0.1986, 0.7969], ["N", 0.4367, 0.2423, 0.807], ["Zn", 0.2466, 0.3927, 0.8548], ["O", 0.4374, 0.4434, 0.7599], ["Zn", 0.3427, 0.6295, 0.6827], ["Zr", 0.8008, 0.4962, 0.8893], ["Zn", 0.837, 0.9935, 0.6333], ["O", 0.4957, 0.1605, 0.9163], ["O", 0.0079, 0.0146, 0.6118], ["O", 0.4739, 0.8688, 0.9009], ["O", 0.828, 0.8317, 0.917], ["Zn", 0.1661, 0.6716, 0.624], ["O", 0.1272, 0.9303, 0.9039], ["Zr", 0.6809, 0.1699, 0.6336], ["Zn", 0.3436, 0.4954, 0.6285], ["O", 0.977, 0.0777, 0.8671], ["Zn", 0.3573, 0.9168, 0.8462], ["O", 0.6388, 0.4821, 0.9135], ["O", 0.3398, 0.6701, 0.962], ["O", 0.8226, 0.1477, 0.611], ["O", 0.8594, 0.9453, 0.7051], ["Zn", 0.3566, 0.1729, 0.6817], ["N", 0.2923, 0.5462, 0.7898], ["O", 0.8406, 0.8247, 0.6503], ["O", 0.1291, 0.5162, 0.6742], ["N", 0.6602, 0.8317, 0.9584], ["O", 0.0011, 0.4971, 0.6139], ["O", 0.8798, 0.6776, 0.8619], ["Zn", 0.3405, 0.5144, 0.9464], ["O", 0.7556, 0.0408, 0.9018], ["O", 0.7995, 0.6735, 0.7427], ["N", 0.3215, 0.1707, 0.6133], ["Zn", 0.2566, 0.115, 0.8267], ["O", 0.531, 0.1008, 0.8578], ["O", 0.8179, 0.6669, 0.9619], ["N", 0.9389, 0.6235, 0.9156], ["Zn", 0.825, 0.4806, 0.6279], ["Zn", 0.1627, 0.722, 0.6792], ["O", 0.6462, 0.4662, 0.6637], ["O", 0.6457, 0.1271, 0.7041], ["O", 0.6632, 0.9906, 0.6573], ["Zn", 0.1286, 0.8086, 0.81], ["Zn", 0.4852, 0.8317, 0.9431], ["O", 0.4676, 0.6128, 0.9141], ["Zn", 0.7538, 0.2273, 0.7388], ["Zr", 0.5244, 0.32, 0.9411], ["O", 0.2638, 0.0218, 0.7417], ["Zn", 0.0261, 0.4208, 0.7073], ["Zr", 0.1622, 0.1726, 0.6373], ["O", 0.6649, 0.7558, 0.8698], ["N", 0.0763, 0.7027, 0.7786], ["Zn", 0.7558, 0.8312, 0.7342], ["Zn", 0.4788, 0.462, 0.69], ["O", 0.5148, 0.5008, 0.6105], ["Zn", 0.8627, 0.5137, 0.9483], ["N", 0.5054, 0.1602, 0.6585]]}, "definitions": "The barrier for holes is the channel's valence edge less the insulator's, and that for electrons is the insulator's conduction edge less the channel's. By our own rule, the glass's valence edge passes over one filled level for every 20 anions, which in oxides usually puts it 0.2 to 0.7 eV under the highest, and with nitrogen can put it further. Its conduction edge passes over up to as many empty levels that are spread over fewer than ten atoms.", "run_times": ["r²SCAN and HSE06 on the channel's crystal (4 atoms): 11 s on 16 vCPUs (Intel Xeon).", "melt, quench and vibrations of the glass with PET-MAD, 6 runs (128 atoms): 3,413 to 4,188 s each on 4 vCPUs (AMD EPYC).", "r²SCAN relaxation of the glass in the DFT code, 6 runs (128 atoms): 223 to 521 s each on 16 vCPUs (AMD EPYC).", "levels of the glass in the DFT code, once with HSE06 and twice with dielectric-dependent PBE0, 6 runs (128 atoms): 466 to 621 s each on 16 vCPUs (AMD EPYC).", "melt and quench of the insulator on the channel with PET-MAD, 10 runs (310 atoms): 1,434 to 2,290 s each on 16 vCPUs (AMD EPYC).", "r²SCAN relaxation of the stack in the DFT code, 10 runs (400 atoms): 517 to 1,335 s each on 16 vCPUs (AMD EPYC, Intel Xeon)."]}